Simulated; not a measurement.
{"formula": "Cs2LiTaSe4", "space_group": "Fddd", "property": "electric field gradients and quadrupole couplings", "method": {"name": "r²SCAN+rVV10", "program": "dft", "known_error": "In our tests on 74 crystals, 83 quadrupole couplings of various elements lay typically 10% from the measured ones, and within 25% four times in five, though small ones can be far off."}, "notes": ["The gradients are for atoms at rest. Vzz is the tensor's principal value of largest size. A coupling is the size of eQVzz/h, for the isotope's tabulated quadrupole moment Q (Stone, IAEA, INDC(NDS)-0833, 2021).", "Spin–orbit coupling is left out, which can move the gradients at and beside Ta. In our tests it moved some heavy elements' by next to nothing, and Bi's in Bi₂Se₃ by over half.", "The remaining notes are on the crystal's structure and ground state.", "The gap in r²SCAN+rVV10 is typically 20 to 30% too narrow, by our tests."], "caution": "Some of these results are doubtful; see the notes after them.", "values": {"sites": {"Cs": {"Vzz_1e21_V_per_m2": 6.33, "asymmetry": 0.84, "isotope": "133Cs", "quadrupole_coupling_size_MHz": 0.525, "highest_NQR_line_MHz": 0.104}, "Li": {"Vzz_1e21_V_per_m2": -0.047, "asymmetry": 0.4, "Vzz_axis": "along a", "isotope": "7Li", "quadrupole_coupling_size_MHz": 0.045, "highest_NQR_line_MHz": 0.023}, "Ta": {"Vzz_1e21_V_per_m2": -6.32, "asymmetry": 0.46, "isotope": "181Ta", "quadrupole_coupling_size_MHz": 484, "highest_NQR_line_MHz": 101}, "Se": {"Vzz_1e21_V_per_m2": 1.21, "asymmetry": 0.88}}}, "structure": {"origin_choice": 2, "cell": {"a": 6.119, "b": 14.143, "c": 25.299}, "sites": [["Cs", "16g", 0.125, 0.125, 0.3012], ["Li", "8a", 0.125, 0.125, 0.125], ["Ta", "8b", 0.125, 0.125, 0.625], ["Se", "32h", 0.1072, 0.2772, 0.8218]], "relaxed_in": "r²SCAN+rVV10", "starting_structure": "a calculated one from the Alexandria database"}, "ground_state": {"method": "r²SCAN+rVV10", "program": "dft", "energy_above_hull_meV_per_atom": 3, "magnetic_order": "none"}, "notes_on_the_results": {"notes": ["Where the asymmetry is near 1, Vzz's sign and axis say little."]}, "run_times": {"this_property": ["r²SCAN+rVV10 single point with electric field gradients (16 atoms, 80 k-points): 19 s on 16 vCPUs (Intel Xeon)."]}}